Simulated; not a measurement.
{"formula": "PtZnGa", "space_group": "P4/nmm", "property": "orbital make-up of the electronic states", "method": {"name": "r²SCAN, with Löwdin's projections of the states", "program": "our DFT code", "known_error": "In our tests on 61 crystals, our DFT code and VASP agreed within 0.05 eV on a centre and 1 point on a share nine times in ten, but another choice of orbitals often changes a share by 10 to 60% of itself, and typically moves a centre by 0.1 eV, or by 0.3 for an early metal's d and 0.7 for a metal's p."}, "notes": ["Our DFT code projects the states on free atoms' orbitals, made orthogonal by Löwdin's method, and our own script averages over energy, so counts and shares are approximate.", "A shell's centre is the mean energy of the middle 80% of its filled states, over all its element's atoms, and its marks are the means around their 10% and 90% points. Its count includes its share of the bonds, so a formally empty shell has one too.", "In our tests against measurement (in arXiv:1505.05245 and arXiv:2007.11150), r²SCAN put the d states of Zn and Cd 1.6 to 3.2 eV too high.", "Energies are from the Fermi level, and states are counted down to −12 eV, or −17 for Zn 3d, Ga 4s and Ga 4p. A shell may have gaps between its marks, so its centre is a mean and needn't be a level. Weight in a distant band can pull a mark far out, and the centre too.", "Densities of states are of both spins, and are converged to about 5%, except beside narrow peaks and in dips. Those at the Fermi level are averaged over about 0.1 eV, so beside a steep edge they take in its tail.", "The rest of the states lies in shells that aren't named, such as most elements' outer s, or in no orbital, as between the atoms. Most metals' empty p shells aren't projected on, so their neighbours' counts and shares take in part of that weight.", "These states are calculated without spin–orbit coupling, which would split Pt 5d."], "structure": {"origin_choice": 2, "cell": {"a": 4.192, "c": 5.899}, "sites": [["Pt", "2c", 0.25, 0.25, 0.2602], ["Zn", "2a", 0.75, 0.25, 0], ["Ga", "2b", 0.75, 0.25, 0.5]], "relaxed_in": "r²SCAN", "starting_structure": "a calculated one from the Alexandria database"}, "values": {"filled_shells": {"Pt 5d": {"electrons_per_atom": 9.2, "centre_eV": -3.79, "lower_mark_eV": -5.9, "upper_mark_eV": -2.5}, "Zn 3d": {"electrons_per_atom": 10.0, "centre_eV": -7.25, "lower_mark_eV": -7.5, "upper_mark_eV": -6.5}, "Ga 4s": {"electrons_per_atom": 1.2, "centre_eV": -6.82, "lower_mark_eV": -9.8, "upper_mark_eV": -1.5}, "Ga 4p": {"electrons_per_atom": 2.1, "centre_eV": -4.16, "lower_mark_eV": -8.2, "upper_mark_eV": -0.6}}, "states_at_the_fermi_level_per_eV_per_atom": 0.37, "mean_states_per_eV_per_atom_in_ranges_from_the_fermi_level": {"−1.5 to 0 eV": 0.32, "−0.3 to 0 eV": 0.39, "0 to 0.3 eV": 0.38, "0 to 1.5 eV": 0.34}, "shares_at_the_fermi_level_percent": {"Ga 4p": 36, "Pt 5d": 21, "Ga 4s": 7, "Zn 3d": 1, "the rest": 34}, "states_at_the_fermi_level_per_eV_per_atom_of_its_element": {"Pt 5d": 0.24, "Zn 3d": 0.012, "Ga 4s": 0.08, "Ga 4p": 0.41}}, "ground_state": {"method": "r²SCAN", "program": "our DFT code", "energy_above_hull_meV_per_atom": 44, "magnetic_order": "none"}, "notes_on_the_results": {"notes": ["Within 1.5 eV of the Fermi level the density of states, per eV and atom and averaged over about 0.1 eV, is highest (0.39) at +0.05 eV. Within 1.5 eV of the Fermi level it is lowest (0.27) at the lower end of that range.", "The remaining notes are on the crystal's structure and ground state.", "Another structure of this formula, one from Alexandria in space group P4_2/mmc, lies 9 meV per atom below the crystal."]}, "run_times": {"this_property": ["Our DFT code, r²SCAN single point with density of states (6 atoms, 486 k-points, 2,816-point k-mesh for the density of states): 39 s on 4 vCPUs (Intel Xeon)."]}}